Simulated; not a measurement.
{"formula": "TlPaCl5", "space_group": "C2/c", "property": "effective masses", "method": {"name": "r²SCAN+rVV10 without spin–orbit coupling or phonons, as the bare bands' conductivity masses, averaged over each edge's carriers at 300 K", "program": "The DFT code and BoltzTraP2 26.3.1"}, "notes": ["A carrier's mass is the harmonic mean over directions.", "The distance to the next band is the least at one k-point, among the states within 0.1 eV of the edge.", "The moments are held in their order, which a real crystal may have lost at 300 K. Another order, even of nearly the same energy, can halve or double a heavy mass.", "Values are capped at 50 mₑ. A heavier mass is only rough, and the interpolation's noise can make it far too light.", "In reality an actinide's 5f bands are much changed by spin–orbit coupling and by correlation, which are left out, so the figures for any edge that is made of them are only a rough guide.", "Coordinates of k are in the reciprocal axes of the conventional cell.", "The remaining notes are on the crystal's structure and ground state.", "Few compounds of Pa have been made, so a missing competing phase is likelier than usual.", "A partly filled 5f shell has several states in r²SCAN, and a calculation can end in one that is up to 0.1 eV per atom above the lowest, with another gap and another ranking of the magnetic orders.", "r²SCAN puts the filled 5f levels of protactinium too high and the empty ones too low, so the real gap may be much wider than r²SCAN's, as it was by 1.5 to 2 eV in our tests of three dioxides.", "With spin–orbit coupling a gap in r²SCAN+rVV10 is usually too narrow, so it needn't be nearer the real one than the gap without.", "r²SCAN+rVV10 can choose the wrong magnetic order, or give one to a crystal that really has none."], "caution": "Some of these results are doubtful; see the notes after them.", "structure": {"cell": {"a": 11.471, "b": 7.34, "c": 11.065, "beta": 114.12}, "sites": [["Tl", "4e", 0, 0.5026, 0.25], ["Pa", "4a", 0, 0, 0], ["Cl", "4e", 0, 0.0391, 0.25], ["Cl", "8f", 0.1167, 0.3141, 1.0368], ["Cl", "8f", 0.2118, 0.1728, 0.6241]], "relaxed_in": "r²SCAN+rVV10", "starting_structure": "a calculated one from the Alexandria database"}, "values": {"electron_mass_mₑ": 30, "electron_masses_by_direction_mₑ": {"at 2° from c": 11, "at 2° from the normal to the bc plane": "over 50", "along b": "over 50"}, "electron_density_of_states_mass_mₑ": 16, "effective_density_of_conduction_states_at_300_K_per_cm3": 1.6e+21, "conduction_bottom_at": "zone-boundary point k = (1, 0, −0.5)", "distance_to_the_next_conduction_band_of_its_spin_eV": 0.1, "hole_mass_mₑ": "over 50", "hole_masses_by_direction_mₑ": {"along b": "over 50", "along a": "over 50", "normal to the ab plane": "over 50"}, "hole_density_of_states_mass_mₑ": 28, "effective_density_of_valence_states_at_300_K_per_cm3": 3.8e+21, "valence_top_at": "zone-boundary point k = (1, 0, 0)", "distance_to_the_next_valence_band_of_its_spin_eV": 2.46}, "ground_state": {"method": "r²SCAN+rVV10", "program": "dft", "energy_above_hull_meV_per_atom": 59, "magnetic_order": "antiferromagnetic", "kind_of_order_is_decided_in_this_method": false}, "notes_on_the_results": {"notes": ["Electrons, whose edge lies at the zone-boundary point k = (1, 0, −0.5): 11.1 mₑ at 2° from c, 140 at 2° from the normal to the bc plane and 280 along b, with a harmonic mean of 29.9. Their density-of-states mass, with all bands and valleys, is 15.7 mₑ. At the edge's own wavevector, the next band of its spin lies 0.20 eV higher. Among the states within 0.1 eV of the edge, that vertical distance falls to about 0.10 eV.", "The valence band comes within 0.02 eV of its top at the zone-boundary point k = (1, 0, −0.5) too.", "Holes, whose edge lies at the zone-boundary point k = (1, 0, 0): 350 mₑ along b, 820 along a and 30000 normal to the ab plane, with a harmonic mean of 730. Their band comes within 0.02 eV of that edge at the zone-boundary point k = (1, 0, −0.5), where the gap counts as direct. Their density-of-states mass, with all bands and valleys, is 28.4 mₑ. At the edge's own wavevector, the next band of its spin lies 2.61 eV lower. Among the states within 0.1 eV of the edge, that vertical distance falls to about 2.46 eV.", "The gap of these bands, 1.13 eV, is well under HSE06's, 3.27, so their edges may be other states than the real ones, or have other shapes.", "The remaining notes are on the crystal's structure and ground state.", "The crystal's relaxation moved far from the starting structure.", "The ground state's moments on protactinium are the spins alone, without the orbital moments that spin–orbit coupling brings. The real moments on protactinium, and their order, may be quite different, or they may vanish.", "The magnetic order is undecided, since the lowest states are too close to rank with confidence.", "The gap depends on the order: in r²SCAN+rVV10 and on the same k-points, another state, with a net moment of 1.0 μB per formula unit, has a gap that is 0.13 eV narrower."], "on_the_method": {"known_error": "We have no test on magnets or on bands as narrow as its electrons' and holes', whose masses depend strongly on the functional, and whose real carriers often hop as small polarons."}}, "run_times": {"this_property": ["r²SCAN+rVV10 single point with band energies, 5 runs (14 atoms, 96 k-points, spin-polarised): from 19 s (bands at 1 k-point) to 85 s (bands at 320 k-points) on 16 vCPUs (Intel Xeon), summing to 4.5 min.", "BoltzTraP2, band interpolation and Boltzmann transport (14 atoms, 12 bands, 141 irreducible k-points): 4 s on 4 vCPUs (AMD EPYC).", "Together these used 73 vCPU-minutes."]}}